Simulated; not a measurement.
{"step": "SiN(C(CH3)(NCH(CH3)2))(CH(CH3)2)* → iPr-amd* + Si*", "abbreviations": {"iPr-amd": "N,N'-diisopropylacetamidinate, C8H17N2"}, "face": "δ-Ni₂Si(100)", "about": "Part of a network of reactions for the thermal atomic layer deposition of Ni2Si on itself. The slab was cut from the crystal at rev-vdW-DF2's lattice (a = 5.016, b = 3.715, c = 7.040 Å), and is 6.9 Å thick, with its lowest 44% of atoms held and Ni outermost. In rev-vdW-DF2 it had the lowest surface energy, by only 1 to 3%, of 57 endings of 9 low-index faces that aren't polar, each in its smallest cell, at chemical potentials midway between those of the film's equilibria with its two neighbouring solids. In rev-vdW-DF2's tests of this slab with Cl, CO and an adatom, a finer k-mesh than the energies' moved an energy of adsorption by up to 0.007 eV (0.5%), a wider cell (where the site was the same) by 0.009 eV (0.7%), and more held layers by 0.07 eV (5.0%), where the percentages are of those energies' mean size. The film is taken to be this form of the crystal, though it may grow in another, or be amorphous.", "method": "Plane-wave PAW DFT in our DFT code. rev-vdW-DF2 made the structures and vibrations, from starts that learned potentials proposed, and r²SCAN+rVV10, optB88-vdW and RPBE are single points on those structures. optB88-vdW is close kin to rev-vdW-DF2, so their agreement shows little, and RPBE has no dispersion, so it binds large fragments too weakly. A star marks what is adsorbed. Each fragment is alone in its cell on a clean face, where a film that grows is crowded and rough. Energies are electronic, with no zero-point energy unless they say so. The slab is Ni72Si36, with its lowest 48 atoms held, in a cell of 1.57 nm² by 25 Å, with a dipole correction. Its k-mesh is 2×2 shifted for structures and 2×2 shifted for energies, which are extrapolated from a Gaussian smearing of 0.2 eV. Each energy had a search for lower electronic states. rev-vdW-DF2's also tested for a magnet, and the other methods have spin only where it found one. Wavenumbers are with the slab held still, so by the reduced mass the stretch of a bond to one of its atoms is too low, by up to about half where that atom is much the lighter. Reactants and products are each at their lowest found, and apart, from runs that aren't among those timed here. Atoms count as bonded within 1.22 times the sum of their covalent radii plus 0.1 Å, and hollows of different stacking aren't told apart.", "search": "The learned potential PET-MAD began 18 scans and 40 guesses with the bonds half made, and refined the lowest, which it also tried at 24 other places. Another learned potential climbed from 32 copies of the lowest tops. DFT tried 2 of the lowest paths, and a lower one may exist. Moves between sites and conformers are taken to be faster than the step. One calculator jumped between all these structures, which is the likely cause of any warning on its trajectory's energy.", "known_errors": ["Against 15 barriers of small molecules on Ru, Rh, Ir and NiAl, derived from measurements (three are those of functionals that match molecular beams, one of them RPBE), the mean absolute error was 0.41 eV (46% of the mean size) in rev-vdW-DF2, 0.50 (55%) in r²SCAN+rVV10, 0.35 (39%) in optB88-vdW and 0.16 (18%) in RPBE. On average rev-vdW-DF2 put the 7 from the gas 0.56 eV (77%) too low, the 5 splittings on the surface 0.29 eV (31%) too low and the 3 recombinations 0.28 eV (22%) too high. In rev-vdW-DF2, 29 differences between them of over 0.2 eV (0.87 on average) were 58% off, and 86% had the right sign. So rev-vdW-DF2 missed our pass mark (0.2 eV and 25%, with differences under 50% off and 85% right in sign). RPBE met it. Trends between faces are barely tested. No measured case had a halogen, a precursor or a large ligand, or was on Mo or a silicide.", "A random 162 steps were searched again on PET-MAD alone, about three times as hard and from another seed. In rev-vdW-DF2 its top was over 0.1 eV lower (about 14% of a typical barrier) in 24, and that much higher in 11. Only 10 of the lower ones were converged saddles that lead to the products, and those were at most 0.5 eV lower.", "As a test of the program alone, VASP made r²SCAN+rVV10 single points on the same structures for 1099 steps of smaller fragments without spin. Its barriers differed from our DFT code's by a mean 0.004 eV (0.6% of their mean size), and by at most 0.03."], "outcome": "The top is a saddle that was converged on DFT's forces, with a negative curvature along its mode. DFT relaxations from its two sides gave the structures before and after it. Those could stop at 0.05 eV/Å, so either may be a shelf and no true minimum.", "top_above_the_reactants_eV": {"rev-vdW-DF2": 0.94, "r²SCAN+rVV10": 0.98, "optB88-vdW": 0.97, "RPBE": 1.36, "range": "0.42 eV, 40% of their mean size (0.04 eV without RPBE)"}, "reaction_energy_eV": {"rev-vdW-DF2": 0.21, "r²SCAN+rVV10": 0.26, "optB88-vdW": 0.17, "RPBE": 0.54, "range": "0.37 eV, 125% of their mean size (0.09 eV without RPBE)", "signs": "agree"}, "rates": {"about": "By transition-state theory, at kT/h over the highest in free energy of the top and the two sides, with no tunnelling, diffusion or count of equivalent paths. Where two fragments meet, a constant is per site, and is to be multiplied by both coverages. The adsorbate's atoms vibrate harmonically on a rigid slab, with imaginary modes and those under 50 cm⁻¹ raised to that, which understates the entropy of what is loosely bound.", "°C": [200, 300, 400], "forward": {"rev-vdW-DF2_zero_point_change_to_the_top_eV": -0.05, "rev-vdW-DF2_prefactor_over_the_top_at_300_°C_per_s": "2.1e+12", "log10_rate_constant_per_s": {"rev-vdW-DF2": [2.8, 4.5, 5.7], "r²SCAN+rVV10": [2.3, 4.1, 5.3], "optB88-vdW": [2.5, 4.2, 5.5], "RPBE": [-1.7, 0.8, 2.5], "range": [4.5, 3.7, 3.2], "range_without_RPBE": [0.5, 0.4, 0.4]}}, "backward": {"rev-vdW-DF2_zero_point_change_to_the_top_eV": -0.01, "rev-vdW-DF2_prefactor_over_the_top_at_300_°C_per_s": "3.9e+12", "log10_rate_constant_per_s": {"rev-vdW-DF2": [4.9, 6.3, 7.2], "r²SCAN+rVV10": [5.0, 6.3, 7.3], "optB88-vdW": [4.2, 5.7, 6.7], "RPBE": [4.0, 5.5, 6.6], "range": [1.0, 0.8, 0.7], "range_without_RPBE": [0.8, 0.6, 0.6]}}}, "in_rev-vdW-DF2": {"apart": {"SiN(C(CH3)(NCH(CH3)2))(CH(CH3)2)*": "N to 1 Ni; Si to 4 Ni and 1 Si", "iPr-amd*": "N to 1 Ni; N to 1 Ni and 1 Si", "Si*": "Si to 4 Ni and 1 Si"}, "along_the_path": {"before": {"eV_against_the_top_on_the_structures_mesh": -0.72, "parting_N17–Si18_Å": 1.78, "bonded": "N to 1 Ni; H to 1 Ni; Si to 4 Ni and 1 Si"}, "top": {"eV_against_the_top_on_the_structures_mesh": 0.0, "parting_N17–Si18_Å": 2.74, "bonded": "N to 1 Ni (×2); Si to 4 Ni and 1 Si"}, "after": {"eV_against_the_top_on_the_structures_mesh": -0.26, "parting_N17–Si18_Å": 4.2, "bonded": "N to 1 Ni (×2); Si to 3 Ni and 3 Si"}}, "at_the_top": {"bonds_to_the_slab_Å": {"N6–Ni(s)": [1.94], "N17–Ni(s)": [1.96], "Si18–Ni(s)": [2.32, 2.35, 2.68, 2.78], "Si18–Si(s)": [2.41]}, "own_bonds_Å": {"C1–C5": 1.53, "C5–N6": 1.34, "N6–C7": 1.49, "C7–C9": 1.53, "C7–C13": 1.53, "C5–N17": 1.36, "N17–C19": 1.49, "C19–C21": 1.53, "C19–C25": 1.53}, "bader_charge_e": -0.06, "bader_charges_e": {"C1": 0.02, "C5": 0.97, "N6": -1.07, "C7": 0.34, "C9": 0.01, "C13": 0.01, "N17": -1.06, "Si18": 0.36, "C19": 0.33, "C21": 0.02, "C25": 0.01}, "work_function_eV": {"clean": 4.96, "with_it": 4.1}, "d_band_centre_of_the_bonded_atoms_when_clean_eV": -1.49, "largest_move_of_a_slab_atom_Å": 0.7, "wavenumbers_cm-1": "43i 46 56 63 83 115 134 147 161 162 186 212 221 230 242 250 261 275 291 310 345 389 403 452 457 479 527 569 628 800 811 866 895 896 908 922 925 998 1001 1009 1095 1102 1108 1110 1148 1156 1289 1291 1304 1330 1337 1344 1348 1355 1359 1361 1390 1411 1412 1416 1419 1427 1432 1435 1440 1456 1471 2834 2896 2932 2932 2948 2956 2958 2976 2976 3000 3002 3007 3008 3009 3019 3040 3068", "structure_Å": "C1 0.00 0.00 3.79; H2 0.16 -1.08 3.78; H3 -1.08 0.16 3.84; H4 0.45 0.40 4.71; C5 0.58 0.64 2.52; N6 1.66 0.08 1.96; C7 2.43 -0.88 2.80; H8 2.15 -0.69 3.85; C9 2.13 -2.35 2.49; H10 2.59 -2.99 3.25; H11 1.05 -2.56 2.46; H12 2.56 -2.64 1.52; C13 3.93 -0.60 2.74; H14 4.15 0.47 2.86; H15 4.37 -0.93 1.78; H16 4.44 -1.16 3.54; N17 -0.05 1.73 2.02; Si18 2.06 3.11 0.93; C19 -0.94 2.47 2.96; H20 -0.68 2.15 3.98; C21 -0.67 3.98 2.95; H22 -1.29 4.46 3.72; H23 0.39 4.20 3.16; H24 -0.92 4.44 1.98; C25 -2.42 2.18 2.73; H26 -2.76 2.64 1.78; H27 -2.63 1.10 2.65; H28 -3.03 2.59 3.55; Ni(s) 2.28 0.45 0.16; Ni(s) -0.30 2.14 0.12; Si(s) 1.64 2.33 -1.30; Ni(s) 0.81 4.38 -0.55; Ni(s) 3.81 2.45 -0.49"}}, "notes": ["Whatever has over nine atoms other than H is in a wider cell than the rest. Each energy is taken against its own cell's clean slab."], "doubts": ["Some of these results are doubtful; see the notes after them."], "notes_on_the_results": {"doubts": ["SiN(C(CH3)(NCH(CH3)2))(CH(CH3)2)* moves an atom of the slab by 0.82 Å, so it doesn't simply lie on the face as that was cut.", "Si* moves an atom of the slab by 0.76 Å, so it doesn't simply lie on the face as that was cut."]}, "run_times": ["a search for a fragment's poses with the learned potential PET-MAD (136 atoms): 1,331 s on 16 vCPUs (AMD EPYC).", "a search for a step's saddles with the learned potential PET-MAD (136 atoms): 2,269 s on 16 vCPUs (Intel Xeon).", "rev-vdW-DF2 search for a saddle and its ends in our DFT code, with the learned potential PET-MAD choosing the steps, 2 runs (136 atoms): 275 to 1,807 s each on 16 vCPUs (AMD EPYC).", "rev-vdW-DF2 relaxation of a slab in our DFT code (108 atoms): 70 s on 16 vCPUs (AMD EPYC).", "rev-vdW-DF2 single point on a slab in our DFT code, with a search for lower electronic states, 3 runs (108 to 136 atoms): 65 to 739 s each on 16 vCPUs (AMD EPYC).", "r²SCAN+rVV10 single point on a slab in our DFT code, with a search for lower electronic states, 2 runs (108 to 136 atoms): 272 to 529 s each on 16 vCPUs (AMD EPYC, Intel Xeon).", "optB88-vdW single point on a slab in our DFT code, with a search for lower electronic states, 2 runs (108 to 136 atoms): 56 to 76 s each on 16 vCPUs (AMD EPYC).", "RPBE single point on a slab in our DFT code, with a search for lower electronic states, 2 runs (108 to 136 atoms): 47 to 70 s each on 16 vCPUs (AMD EPYC).", "searches for saddles and their ends with a learned potential, and not DFT (136 atoms): 21 s on one shared H100.", "rev-vdW-DF2 force constants of an adsorbate by finite differences in our DFT code, 5 runs (136 atoms): 904 to 1,961 s each on 16 vCPUs (AMD EPYC, Intel Xeon)."]}